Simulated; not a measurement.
{"material": "amorphous SiO₂/largely crystalline HfO₂ with an oxide layer of V, at 10.9×10¹⁴ cations/cm²", "family": "thinner and thicker dipole layers between amorphous silica and largely crystalline hafnia", "design": {"dopant": "V", "codopant": null, "share": 50, "cations": 12}, "added_cations_1e14_per_cm2": {"V": 10.88}, "method": "Learned potentials made this structure. NEP89 quenched the two films, and PET-MAD relaxed them, and then, with every mass set to 25 u, melted the middle of the stack at 5000 K, held it at 3200 K for 4.5 ps, cooled it to 1400 K in 9 ps and then to 100 K, and relaxed it. r²SCAN at 500 eV (PAW, Γ point, dipole correction) then relaxed it for up to 12 steps, towards 0.12 eV/Å. Atoms tagged 0 stayed where the potentials put them, and those tagged 2 moved as one body. The undoped stacks' and crystalline oxides' values were calculated beforehand in the DFT code, with the same PAW files. A threshold shift is the vacuum step of a blank, which is the same stack with a layer of HfO₂, less this stack's. Each film's order is measured by the strongest Bragg peak of its outermost 12 cations, which is 1 in a perfect crystal. With only that many atoms, even a glass has a sizeable peak by chance. They are mostly atoms that are held during the melt, so either film can be less ordered nearer the layer. A cell counts only if a chain of bonds to oxygen joins the silica to the hafnia. By our own rule, a bond is within 1.25 times the sum of two covalent radii, or 3.1 Å for Ag, Cd, Hg, Tl, Pb, Bi and Po. This test wasn't applied to the blank's cells, or to those of the check against measurements. The blank's layer has as many cations as this one. What HSE06 adds to the blank is taken from a blank with eight.", "check_against_measurements": "At this dose the method failed its check. With La, Al and Y, mean shifts from the blank were 0.37 V off, where predicting no shift gives 0.29, though the three came out in the measured order. From the stack with no layer, which wasn't the check's zero, they were 0.20 V off. The measured values were interpolated or scaled from other doses, and the other elements and quantities are unchecked at this one. No measured shift was compared for V.", "limits": "There is no silicon channel, gate metal or fixed charge, and the layer was put at the interface by hand. The potentials have no explicit long-range electrostatics. PET-MAD's energies favour large dipoles more than r²SCAN's do, so it probably exaggerates differences between layers. The slab's free faces can set its gap. The melt's height is fixed by an assumed volume for each oxide, which the added thickness mostly repeats.", "zero_of_the_shifts": "The blank only adds HfO₂ to HfO₂, which should shift nothing, yet its vacuum step lies 0.41 ± 0.05 V from that of the stack with no layer, for an unknown cause. So the zero of these shifts is unsure by about that much, and those from the blank were mostly more negative than the measured ones.", "threshold_shift_of_all_cells_V": {"mean": -0.652, "standard_error": 0.079, "cells": 111, "mean_from_the_stack_with_no_layer": -0.259}, "r2SCAN": {"vacuum_step_hafnia_less_silica_eV": -2.7, "slab_gap_eV": 1.779, "highest_filled_state_shares": {"O": 0.96, "Si": 0.04, "Hf": 0.0, "V": 0.0}, "lowest_empty_state_shares": {"O": 0.21, "Si": 0.0, "Hf": 0.01, "V": 0.77}, "threshold_shift_V": 0.724, "largest_force_left_eV_per_angstrom": 0.105, "dopants": {"V": {"effective_coordination_number": 4.05, "oxygen_bond_angstrom": 1.741, "share_of_its_oxygens_on_Si": 0.05, "share_of_its_oxygens_on_Hf": 0.49}}, "strongest_Bragg_peak_of_the_outermost": {"Hf": 1.0, "Si": 0.59}, "fewest_bonds_to_cut_to_part_the_films": 2, "Si_O_Si_bridges": 47, "oxygens_on_one_Si": 2, "O_O_bonds": 0}, "structure_from_the_learned_potentials": {"cell_angstrom": [10.5, 10.5, 32.0], "elements": "O O Si O Si O O O O O Si Si O O O O O O O Si O O Si O O O O O Si O O O O Si O Si O Si O O Si O O O Si O O O Si O Si Si Si Si Si O O O O O O O O O Si Si Si Si O Si O Si Hf O O O Hf Hf O O O O O O Hf Hf O O O O O O O O O O O O O O O Hf Hf O O Hf Hf O O Hf Hf O O O Hf O O Hf Hf Hf O Hf O O O O O Hf O O Hf Hf O Hf O O O O Hf Hf O O Hf Hf O O O O O O O V O V O O V V O O V V V O V V V O O O O O O O O O O O O V O O O V O O", "tags": "000100110111100000111011001101010000010101100100101111111100111110000000112212212121222121111221222222112111122221221122112121122211211112121112111111111111111111111111111111111111111111", "positions_angstrom": [[3.497, 2.172, 6.37], [4.709, 10.22, 8.696], [0.591, 2.062, 8.731], [7.484, 2.585, 9.378], [2.102, 1.363, 6.38], [1.678, 7.81, 5.272], [0.644, 2.113, 10.34], [3.244, 3.612, 11.35], [9.574, 1.588, 8.388], [8.584, 0.427, 10.562], [7.002, 4.036, 9.825], [9.53, 5.189, 11.445], [5.753, 3.924, 10.817], [1.025, 2.388, 5.714], [9.637, 4.157, 6.462], [4.038, 8.484, 5.924], [7.383, 0.137, 8.339], [5.687, 0.768, 6.53], [4.888, 8.334, 10.674], [4.457, 4.662, 11.417], [10.356, 5.962, 10.267], [10.448, 8.305, 9.005], [4.614, 1.007, 9.668], [8.186, 4.685, 10.696], [1.365, 6.654, 7.652], [8.922, 6.267, 8.083], [8.319, 7.658, 10.337], [2.351, 7.854, 9.919], [2.509, 8.99, 6.03], [8.778, 9.207, 12.486], [2.26, 10.498, 5.504], [3.275, 1.138, 10.564], [4.19, 7.248, 8.3], [8.236, 1.189, 9.207], [9.948, 6.637, 5.737], [6.011, 10.142, 7.671], [7.526, 5.428, 6.043], [3.892, 7.348, 9.877], [5.747, 3.474, 6.444], [4.074, 7.442, 12.966], [4.978, 2.168, 6.984], [9.105, 6.409, 12.478], [10.322, 3.912, 12.077], [4.911, 2.234, 8.627], [9.001, 5.64, 6.591], [6.71, 7.586, 12.445], [5.216, 6.1, 6.404], [1.629, 1.094, 7.928], [0.354, 2.362, 11.925], [0.963, 3.523, 8.091], [5.25, 8.287, 12.261], [9.488, 7.045, 9.387], [5.72, 0.749, 12.367], [3.199, 2.103, 11.901], [8.256, 7.735, 11.978], [4.028, 5.878, 10.476], [4.876, 2.059, 16.817], [1.773, 2.015, 12.656], [6.573, 4.87, 8.497], [2.074, 9.091, 7.582], [7.26, 0.932, 12.845], [5.81, 0.873, 10.747], [9.849, 1.269, 12.581], [4.512, 1.755, 12.825], [8.618, 0.307, 12.163], [6.244, 4.941, 6.89], [4.938, 7.596, 6.932], [1.471, 7.997, 8.578], [6.199, 8.6, 7.204], [1.042, 6.544, 6.053], [1.518, 5.007, 5.769], [0.704, 3.779, 6.489], [9.669, 9.002, 22.48], [1.084, 2.643, 22.949], [6.273, 6.532, 24.913], [9.773, 4.009, 24.723], [6.038, 3.944, 22.63], [8.023, 5.416, 25.205], [8.018, 9.296, 26.659], [8.053, 10.392, 22.968], [6.273, 4.007, 24.721], [6.115, 7.661, 21.148], [2.772, 6.531, 24.915], [8.134, 4.833, 19.774], [4.522, 5.417, 25.205], [1.021, 0.169, 25.191], [8.026, 6.857, 26.725], [6.478, 2.369, 21.501], [9.772, 1.288, 24.905], [5.596, 5.266, 15.261], [7.454, 8.641, 15.811], [9.852, 5.852, 21.578], [4.433, 5.216, 23.115], [4.52, 9.296, 26.663], [4.522, 6.856, 26.728], [9.371, 2.362, 21.734], [6.27, 9.26, 24.71], [4.52, 4.043, 26.674], [9.772, 6.534, 24.903], [4.52, 1.601, 26.72], [9.773, 9.263, 24.708], [6.273, 8.006, 26.296], [1.308, 0.864, 17.793], [4.539, 10.352, 23.0], [2.772, 9.257, 24.709], [7.805, 6.379, 21.296], [9.977, 4.04, 22.602], [0.957, 10.291, 23.044], [4.396, 2.686, 22.842], [1.021, 5.417, 25.204], [9.773, 8.004, 26.29], [1.023, 4.043, 26.676], [1.022, 1.6, 26.722], [6.281, 10.392, 21.07], [2.772, 8.006, 26.296], [2.771, 1.284, 24.904], [1.119, 5.208, 23.164], [4.525, 1.22, 21.389], [9.772, 2.75, 26.303], [6.272, 2.749, 26.302], [0.392, 5.271, 15.725], [0.971, 1.266, 21.48], [8.021, 4.043, 26.678], [2.838, 5.851, 14.876], [2.77, 4.007, 24.72], [4.56, 7.774, 23.123], [8.432, 9.598, 18.16], [4.52, 0.168, 25.189], [1.017, 6.856, 26.725], [6.272, 1.284, 24.907], [8.0, 1.055, 21.03], [2.71, 3.91, 22.55], [8.022, 1.601, 26.724], [2.77, 9.088, 22.55], [1.026, 7.85, 22.274], [1.301, 4.527, 18.12], [2.768, 2.467, 21.008], [1.021, 9.295, 26.662], [9.892, 8.337, 18.874], [8.022, 0.17, 25.19], [2.839, 5.73, 21.401], [6.436, 6.585, 17.505], [6.342, 9.082, 22.602], [2.772, 2.75, 26.299], [8.111, 6.181, 15.25], [7.957, 4.878, 22.913], [8.934, 8.011, 20.597], [5.755, 9.958, 17.38], [3.052, 10.481, 17.195], [1.909, 6.967, 17.115], [5.898, 5.358, 21.209], [4.533, 0.651, 17.698], [2.694, 0.041, 21.207], [9.667, 6.628, 15.859], [5.96, 3.84, 18.367], [0.906, 6.993, 19.774], [8.99, 2.291, 16.084], [6.479, 6.644, 15.913], [7.934, 2.035, 19.228], [5.133, 7.585, 15.186], [1.937, 5.543, 16.46], [4.546, 6.769, 21.703], [7.643, 3.633, 18.695], [8.007, 7.777, 22.887], [7.421, 9.899, 16.824], [4.236, 3.511, 17.915], [1.83, 3.549, 19.364], [0.991, 4.242, 20.802], [0.762, 1.937, 19.46], [3.558, 7.944, 20.943], [8.508, 3.663, 17.187], [9.486, 6.944, 17.566], [0.739, 9.673, 18.507], [4.658, 1.125, 19.324], [4.73, 5.027, 12.951], [5.266, 9.781, 12.843], [0.049, 1.598, 16.467], [3.616, 4.601, 16.858], [3.563, 4.186, 19.386], [1.088, 6.313, 21.252], [7.846, 0.922, 16.038], [10.21, 7.931, 15.142], [9.028, 2.935, 14.662], [4.38, 6.212, 14.259], [2.715, 2.406, 18.041], [9.824, 10.414, 20.995]]}, "structure_after_r2SCAN": {"cell_angstrom": [10.5, 10.5, 32.0], "elements": "O O Si O Si O O O O O Si Si O O O O O O O Si O O Si O O O O O Si O O O O Si O Si O Si O O Si O O O Si O O O Si O Si Si Si Si Si O O O O O O O O O Si Si Si Si O Si O Si Hf O O O Hf Hf O O O O O O Hf Hf O O O O O O O O O O O O O O O Hf Hf O O Hf Hf O O Hf Hf O O O Hf O O Hf Hf Hf O Hf O O O O O Hf O O Hf Hf O Hf O O O O Hf Hf O O Hf Hf O O O O O O O V O V O O V V O O V V V O V V V O O O O O O O O O O O O V O O O V O O", "tags": "000100110111100000111011001101010000010101100100101111111100111110000000112212212121222121111221222222112111122221221122112121122211211112121112111111111111111111111111111111111111111111", "positions_angstrom": [[3.497, 2.172, 6.37], [4.709, 10.22, 8.696], [0.591, 2.062, 8.731], [7.484, 2.583, 9.409], [2.102, 1.363, 6.38], [1.678, 7.81, 5.272], [0.644, 2.13, 10.343], [3.264, 3.682, 11.465], [9.574, 1.588, 8.388], [8.589, 0.431, 10.566], [7.002, 4.043, 9.829], [9.524, 5.203, 11.448], [5.762, 3.934, 10.843], [1.025, 2.388, 5.714], [9.637, 4.157, 6.462], [4.038, 8.484, 5.924], [7.383, 0.137, 8.339], [5.687, 0.768, 6.53], [4.817, 8.373, 10.742], [4.506, 4.696, 11.488], [10.352, 5.971, 10.273], [10.448, 8.305, 9.005], [4.617, 1.013, 9.666], [8.178, 4.706, 10.701], [1.365, 6.654, 7.652], [8.922, 6.267, 8.083], [8.324, 7.674, 10.324], [2.346, 7.833, 9.921], [2.509, 8.99, 6.03], [8.792, 9.223, 12.492], [2.26, 10.498, 5.504], [3.286, 1.209, 10.566], [4.19, 7.248, 8.3], [8.236, 1.189, 9.207], [9.948, 6.637, 5.737], [6.011, 10.142, 7.671], [7.526, 5.428, 6.043], [3.892, 7.362, 9.883], [5.747, 3.474, 6.444], [4.203, 7.453, 13.17], [4.978, 2.168, 6.984], [9.098, 6.428, 12.48], [10.312, 3.926, 12.089], [4.911, 2.234, 8.627], [9.001, 5.64, 6.591], [6.724, 7.606, 12.414], [5.216, 6.1, 6.404], [1.629, 1.094, 7.928], [0.357, 2.379, 11.924], [0.963, 3.523, 8.091], [5.265, 8.309, 12.302], [9.491, 7.047, 9.377], [5.73, 0.763, 12.374], [3.211, 2.141, 11.92], [8.272, 7.757, 11.956], [4.089, 5.931, 10.571], [5.092, 1.976, 17.245], [1.778, 2.036, 12.658], [6.573, 4.87, 8.497], [2.074, 9.091, 7.582], [7.272, 0.951, 12.849], [5.804, 0.855, 10.756], [9.852, 1.293, 12.593], [4.523, 1.768, 12.838], [8.628, 0.325, 12.163], [6.244, 4.941, 6.89], [4.938, 7.596, 6.932], [1.471, 7.997, 8.578], [6.199, 8.6, 7.204], [1.042, 6.544, 6.053], [1.518, 5.007, 5.769], [0.704, 3.779, 6.489], [9.793, 8.889, 22.912], [1.217, 2.536, 23.337], [6.388, 6.404, 25.339], [9.888, 3.881, 25.149], [6.174, 3.831, 23.049], [8.138, 5.288, 25.631], [8.134, 9.168, 27.085], [8.186, 10.282, 23.375], [6.388, 3.879, 25.147], [6.232, 7.563, 21.587], [2.888, 6.403, 25.34], [8.303, 4.782, 20.183], [4.637, 5.289, 25.631], [1.136, 0.041, 25.617], [8.141, 6.729, 27.151], [6.643, 2.248, 21.952], [9.887, 1.16, 25.331], [5.892, 5.197, 15.333], [7.844, 8.653, 16.289], [9.974, 5.74, 22.015], [4.558, 5.107, 23.539], [4.635, 9.169, 27.088], [4.638, 6.728, 27.154], [9.526, 2.234, 22.126], [6.385, 9.132, 25.135], [4.636, 3.915, 27.1], [9.888, 6.406, 25.329], [4.635, 1.473, 27.145], [9.888, 9.135, 25.133], [6.388, 7.878, 26.721], [1.514, 0.855, 18.196], [4.668, 10.233, 23.419], [2.888, 9.129, 25.134], [7.937, 6.279, 21.737], [10.098, 3.919, 23.021], [1.069, 10.196, 23.456], [4.532, 2.576, 23.261], [1.136, 5.289, 25.63], [9.888, 7.876, 26.716], [1.138, 3.915, 27.102], [1.137, 1.472, 27.148], [6.412, 10.281, 21.486], [2.888, 7.878, 26.722], [2.887, 1.156, 25.329], [1.235, 5.087, 23.585], [4.655, 1.12, 21.811], [9.888, 2.622, 26.729], [6.387, 2.622, 26.727], [0.747, 5.444, 16.183], [1.1, 1.185, 21.851], [8.136, 3.915, 27.103], [3.202, 5.908, 15.239], [2.886, 3.879, 25.146], [4.659, 7.652, 23.573], [8.576, 9.657, 18.707], [4.636, 0.04, 25.615], [1.133, 6.728, 27.151], [6.387, 1.156, 25.333], [8.132, 0.94, 21.41], [2.845, 3.806, 22.97], [8.137, 1.473, 27.149], [2.869, 8.995, 22.976], [1.147, 7.749, 22.719], [1.596, 4.569, 18.533], [2.925, 2.402, 21.408], [1.136, 9.168, 27.087], [10.059, 8.433, 19.398], [8.137, 0.042, 25.616], [2.961, 5.64, 21.842], [6.606, 6.471, 17.633], [6.471, 8.984, 23.027], [2.887, 2.622, 26.725], [8.499, 6.206, 15.55], [8.089, 4.745, 23.342], [9.042, 7.916, 21.063], [5.943, 9.864, 17.771], [3.242, 10.431, 17.619], [2.447, 7.013, 17.554], [6.033, 5.251, 21.639], [4.733, 0.564, 18.111], [2.83, -0.037, 21.64], [9.995, 6.766, 16.248], [6.179, 3.777, 18.751], [1.028, 6.952, 20.24], [9.215, 2.261, 16.46], [6.789, 6.524, 16.05], [8.116, 2.003, 19.658], [5.593, 7.55, 15.222], [2.344, 5.626, 16.838], [4.668, 6.692, 22.137], [7.863, 3.588, 19.08], [8.125, 7.66, 23.346], [7.636, 9.889, 17.291], [4.46, 3.45, 18.316], [2.044, 3.544, 19.753], [1.137, 4.186, 21.188], [0.946, 1.928, 19.85], [3.679, 7.871, 21.378], [8.763, 3.625, 17.592], [9.805, 7.169, 17.943], [0.954, 9.71, 19.008], [4.82, 1.058, 19.741], [4.834, 5.037, 13.039], [5.283, 9.803, 12.879], [0.258, 1.555, 16.855], [3.922, 4.553, 17.226], [3.793, 4.13, 19.796], [1.21, 6.203, 21.676], [8.036, 0.93, 16.518], [10.57, 8.005, 15.457], [9.261, 2.867, 15.018], [4.659, 6.2, 14.386], [2.905, 2.396, 18.414], [9.97, 10.274, 21.368]]}, "notes_on_the_results": {"note": "This is one small cell. Its step scatters from cell to cell by 0.6 to 1.2 V, depending on the layer, so only the mean of many is a prediction. A state's shares are as the DFT code divides it among the atoms, and another division would give other shares. In 27 of the 111 cells in the mean, cutting 3 bonds or fewer would part the two films. The other 84 have a mean shift of −0.61 ± 0.08 V."}, "run_times": ["melt and quench of 2 cells with the learned potential PET-MAD, 64 runs (186 atoms): 2,496 to 8,073 s each on 4 vCPUs (AMD EPYC, Intel Xeon).", "r²SCAN relaxation, 127 runs (186 atoms): 136 to 1,476 s each on 16 vCPUs (AMD EPYC, Intel Xeon).", "HSE06 single point, 4 runs (186 atoms): 783 to 1,793 s each on 16 vCPUs (AMD EPYC, Intel Xeon)."]}